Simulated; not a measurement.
{"material": "amorphous Zr₄₈Si₂₆Hf₁₇La₉ oxide", "family": "amorphous high-κ oxides", "design": {"base": "Zr", "second": "La", "second_percent": 9, "third": "Hf", "third_percent": 17, "fourth": "Si", "fourth_percent": 26, "nitrogen": 0}, "nominal_atomic_percent": {"Hf": 5.75, "La": 3.05, "O": 66.16, "Si": 8.8, "Zr": 16.24}, "method": "One cell of this glass, which learned potentials quenched from the melt and DFT then relaxed. One cell's values scatter about the glass's. Springs kept the hot anions from pairing. So fast a quench leaves more disorder than a real glass has, and the composition may really crystallise or unmix. VASP then calculated the cells in r²SCAN+rVV10 at one k-point, without spin. A learned potential proposes how the ions follow a strain or a field, and directions in which it slides are pinned. That can leave one cell's modulus a fifth too high. The moduli are Voigt's averages, an upper bound. Neighbours are counted within 1.32 times the cation's usual distance to its three nearest anions, and their means are over the cations. The mean bond length averages each kind of bond's median. The formation energy is from the elements' crystals and molecules, with no correction. The electrons' responses are plain r²SCAN's. The spectrum is of independent electrons on a finer mesh, with the empty bands raised by HSE06's shift. Tauc's line is fitted where α is 30,000 to 200,000 per cm, and no gap is given where it ends well below the cells' lowest transitions. The index is at 633 nm, from ε∞ in a finite field, with that spectrum's dispersion.", "check_against_measurements": {"summary": "Against measurements on dense films and bulk glasses of oxides and oxynitrides, this method's mean error, and its root-mean-square error in a change, were: density 1% low and 5% (45 cases); Young's modulus 18% low and 21% (29 cases); index 1% high and 3% (34 cases); dielectric constant κ 3% low and 37% (76 cases); Tauc gap 13% low and 23% (31 cases, and 1 with no value). Over amorphous materials of all sorts, they were 1% high and 2% for 50 bond lengths, and 1% high and 13% for 53 coordination numbers. No formation energy or thermal conductivity was compared.", "properties": {"density": {"bar": "met", "least_change_taken_as_resolved": "12%"}, "Young's modulus": {"bar": "missed, with an error in a change of 21% (23% among films), against a bar of 11% and 64% for predicting no change", "least_change_taken_as_resolved": "26%"}, "refractive index": {"bar": "missed, with an error in a change of 4.1% among films, against a bar of 3.5% and 19% for predicting no change", "least_change_taken_as_resolved": "7%"}, "dielectric constant κ": {"bar": "missed, with an error in a change of 37% (45% among films), against a bar of 15% and 90% for predicting no change", "least_change_taken_as_resolved": "57%"}, "Tauc gap": {"bar": "missed, with an error in a change of 23%, against a bar of 9% and 39% for predicting no change", "least_change_taken_as_resolved": "26%"}, "mean bond length": {"bar": "missed, with an error in a change of 2.7% among films, against a bar of 2% and 22% for predicting no change", "least_change_taken_as_resolved": "4%"}, "mean coordination number": {"bar": "missed, with an error in a change of 13% (15% among films), against a bar of 10% and 69% for predicting no change", "least_change_taken_as_resolved": "17%"}}}, "known_limit": "In the comparison with measurements, five of nine films with much La or Zr had a calculated κ of 1.6 to 1.8 times the measured one, though two of LaLuO₃ had a third too little. So a rise in κ that comes from adding either may not be real.", "atoms_in_the_cell": {"Hf": 6, "La": 2, "O": 67, "Si": 9, "Zr": 17}, "density_g_per_cm3": 5.576, "youngs_modulus_gpa": 128.165, "mean_coordination": 5.853, "mean_bond_length_angstrom": 2.052, "formation_energy_ev_per_atom": -3.493, "bulk_modulus_gpa": 112.632, "shear_modulus_gpa": 48.905, "failures": [], "structure_from_the_learned_potential": {"cubic_cell_side_angstrom": 10.806, "positions_angstrom": {"Hf": [[4.822, 6.226, 4.923], [8.466, 9.128, 4.386], [1.093, 10.119, 4.285], [2.03, 5.353, 10.338], [4.974, 9.941, 4.735], [9.378, 2.278, 10.381]], "La": [[3.046, 8.872, 7.256], [3.118, 1.739, 9.353]], "O": [[10.608, 8.572, 3.689], [9.126, 7.658, 5.733], [1.137, 1.235, 5.114], [7.33, 2.285, 10.33], [7.953, 7.319, 3.53], [4.408, 7.104, 6.63], [4.806, 2.748, 8.108], [6.812, 10.5, 3.788], [8.787, 3.906, 4.188], [6.884, 9.18, 5.738], [3.643, 2.069, 5.491], [0.478, 0.849, 2.793], [1.669, 3.807, 5.898], [7.571, 8.561, 0.204], [0.576, 3.363, 3.396], [3.951, 5.738, 3.002], [6.397, 5.195, 1.836], [2.304, 9.956, 9.176], [9.82, 5.488, 6.979], [4.404, 4.568, 6.026], [9.255, 0.302, 10.616], [3.678, 9.326, 0.768], [7.067, 1.614, 6.568], [3.45, 3.658, 10.631], [2.885, 9.8, 5.142], [6.831, 10.072, 9.137], [8.957, 10.177, 7.62], [5.687, 2.7, 1.494], [4.417, 0.623, 3.5], [1.885, 7.417, 10.237], [4.88, 10.419, 6.709], [1.537, 4.346, 8.521], [2.699, 0.936, 1.055], [10.734, 8.814, 9.153], [5.598, 7.998, 1.529], [0.583, 9.508, 6.41], [9.807, 6.61, 1.84], [2.348, 9.488, 2.748], [3.54, 5.825, 8.84], [9.149, 4.002, 9.109], [8.248, 1.718, 2.808], [3.367, 3.072, 3.038], [1.024, 9.664, 0.577], [8.312, 5.977, 0.047], [10.692, 5.921, 4.168], [0.545, 2.502, 0.099], [6.649, 5.335, 4.488], [8.718, 9.827, 2.444], [9.987, 2.468, 6.111], [2.049, 4.579, 1.573], [10.153, 1.789, 8.55], [4.854, 8.111, 9.437], [8.672, 7.465, 8.501], [7.286, 4.836, 6.95], [1.576, 6.925, 2.58], [4.636, 8.109, 3.925], [0.084, 5.368, 10.604], [5.03, 0.761, 10.365], [1.422, 6.982, 7.328], [2.642, 6.144, 5.063], [9.15, 3.877, 1.299], [9.661, 0.057, 4.94], [6.688, 0.278, 1.207], [4.016, 6.22, 0.419], [1.694, 1.642, 7.43], [5.77, 2.845, 4.238], [6.087, 5.752, 9.496]], "Si": [[0.017, 7.108, 3.051], [9.629, 5.33, 0.746], [2.106, 2.223, 5.978], [6.158, 1.616, 0.348], [4.323, 2.127, 3.986], [2.384, 10.195, 1.282], [7.662, 0.208, 2.508], [4.713, 6.529, 9.698], [1.339, 8.91, 9.976]], "Zr": [[10.001, 2.05, 4.086], [5.896, 3.272, 6.654], [1.804, 5.023, 3.649], [3.617, 7.713, 2.196], [2.737, 5.411, 6.994], [10.465, 0.546, 6.926], [8.551, 5.706, 5.234], [7.204, 3.7, 2.968], [7.38, 7.07, 1.614], [7.956, 5.632, 8.745], [6.858, 10.593, 7.189], [5.646, 9.454, 10.734], [10.381, 7.737, 7.294], [8.778, 9.495, 9.668], [4.347, 4.345, 1.465], [10.589, 3.684, 7.683], [1.47, 2.4, 1.778]]}}, "structure_relaxed_by_dft": {"cubic_cell_side_angstrom": 10.795, "positions_angstrom": {"Hf": [[4.82, 6.23, 4.907], [8.453, 9.108, 4.387], [1.092, 10.094, 4.293], [2.028, 5.349, 10.327], [4.968, 9.922, 4.736], [9.364, 2.278, 10.371]], "La": [[3.055, 8.865, 7.265], [3.085, 1.745, 9.343]], "O": [[10.593, 8.559, 3.692], [9.111, 7.652, 5.736], [1.146, 1.231, 5.083], [7.316, 2.294, 10.322], [7.928, 7.301, 3.544], [4.415, 7.09, 6.63], [4.768, 2.754, 8.072], [6.798, 10.479, 3.781], [8.787, 3.896, 4.182], [6.862, 9.17, 5.739], [3.649, 2.049, 5.479], [0.473, 0.852, 2.774], [1.686, 3.802, 5.875], [7.562, 8.552, 0.196], [0.581, 3.367, 3.394], [3.94, 5.731, 3.005], [6.388, 5.188, 1.841], [2.313, 9.972, 9.18], [9.81, 5.479, 6.974], [4.394, 4.56, 5.976], [9.238, 0.31, 10.618], [3.667, 9.322, 0.771], [7.066, 1.621, 6.556], [3.455, 3.661, 10.618], [2.888, 9.785, 5.145], [6.826, 10.075, 9.138], [8.939, 10.165, 7.61], [5.676, 2.693, 1.509], [4.407, 0.603, 3.477], [1.886, 7.421, 10.229], [4.867, 10.419, 6.713], [1.54, 4.334, 8.515], [2.693, 0.944, 1.065], [10.737, 8.835, 9.13], [5.587, 7.986, 1.517], [0.588, 9.495, 6.404], [9.78, 6.594, 1.854], [2.337, 9.47, 2.755], [3.537, 5.821, 8.831], [9.149, 4.0, 9.107], [8.242, 1.702, 2.801], [3.367, 3.071, 3.037], [1.015, 9.661, 0.587], [8.3, 5.964, 0.052], [10.683, 5.913, 4.173], [0.553, 2.522, 0.081], [6.639, 5.301, 4.486], [8.695, 9.781, 2.434], [9.996, 2.457, 6.099], [2.053, 4.577, 1.566], [10.136, 1.785, 8.537], [4.835, 8.119, 9.422], [8.692, 7.458, 8.513], [7.275, 4.827, 6.946], [1.571, 6.912, 2.568], [4.63, 8.1, 3.911], [0.083, 5.383, 10.593], [5.008, 0.77, 10.354], [1.431, 6.969, 7.329], [2.642, 6.169, 5.063], [9.149, 3.859, 1.301], [9.666, 0.043, 4.925], [6.676, 0.275, 1.2], [4.009, 6.221, 0.417], [1.684, 1.643, 7.409], [5.772, 2.816, 4.241], [6.087, 5.766, 9.492]], "Si": [[0.017, 7.096, 3.053], [9.62, 5.319, 0.75], [2.108, 2.215, 5.954], [6.141, 1.619, 0.351], [4.323, 2.11, 3.969], [2.377, 10.191, 1.297], [7.656, 0.193, 2.499], [4.707, 6.534, 9.684], [1.343, 8.918, 9.972]], "Zr": [[9.999, 2.044, 4.072], [5.879, 3.272, 6.623], [1.813, 5.017, 3.658], [3.61, 7.703, 2.184], [2.746, 5.404, 6.985], [10.45, 0.538, 6.916], [8.543, 5.69, 5.233], [7.194, 3.692, 2.977], [7.377, 7.069, 1.61], [7.955, 5.628, 8.742], [6.839, 10.59, 7.192], [5.635, 9.453, 10.726], [10.38, 7.726, 7.285], [8.771, 9.484, 9.66], [4.349, 4.347, 1.461], [10.582, 3.671, 7.675], [1.471, 2.41, 1.77]]}}, "run_times": ["melt and quench on the learned potential PET-MAD-S 1.6 (with VASP's single points, to correct its pressure), 6 runs (98 to 103 atoms): 6,581 to 9,302 s each on 4 vCPUs (AMD EPYC).", "r²SCAN+rVV10 relaxation in VASP, 6 runs (98 to 103 atoms): 290 to 2,246 s each on 16 vCPUs (AMD EPYC, Intel Xeon).", "r²SCAN response to a field in VASP, 4 runs (98 to 101 atoms): 1,763 to 2,628 s each on 16 vCPUs (AMD EPYC).", "r²SCAN+rVV10 force constants in VASP, 4 runs (98 to 101 atoms): 487 to 1,350 s each on 16 vCPUs (AMD EPYC, Intel Xeon).", "r²SCAN+rVV10 elastic constants in VASP, 6 runs (98 to 103 atoms): 838 to 2,016 s each on 16 vCPUs (AMD EPYC, Intel Xeon).", "HSE06 levels in VASP, 4 runs (98 to 101 atoms): 225 to 416 s each on 16 vCPUs (AMD EPYC).", "r²SCAN optical spectrum in VASP, 4 runs (98 to 101 atoms): 679 to 1,028 s each on 16 vCPUs (AMD EPYC)."]}